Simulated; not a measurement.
{"formula": "Ba2Pd4AuGe3", "space_group": "P-4m2", "property": "orbital make-up of the electronic states", "method": {"name": "r²SCAN, with Löwdin's projections of the states", "program": "our DFT code", "known_error": "In our tests on 61 crystals, our DFT code and VASP agreed within 0.05 eV on a centre and 1 point on a share nine times in ten, but another choice of orbitals often changes a share by 10 to 60% of itself, and typically moves a centre by 0.1 eV, or by 0.3 for an early metal's d and 0.7 for a metal's p."}, "notes": ["Our DFT code projects the states on free atoms' orbitals, made orthogonal by Löwdin's method, and our own script averages over energy, so counts and shares are approximate.", "A shell's centre is the mean energy of the middle 80% of its filled states, over all its element's atoms, and its marks are the means around their 10% and 90% points. Its count includes its share of the bonds, so a formally empty shell has one too.", "Energies are from the Fermi level, and states are counted down to −12 eV, or −17 for Ba 5p, Ge 4s and Ge 4p. A shell may have gaps between its marks, so its centre is a mean and needn't be a level. Weight in a distant band can pull a mark far out, and the centre too.", "Densities of states are of both spins, and are converged to about 5%, except beside narrow peaks and in dips. Those at the Fermi level are averaged over about 0.1 eV, so beside a steep edge they take in its tail.", "The rest of the states lies in shells that aren't named, such as most elements' outer s, or in no orbital, as between the atoms. Most metals' empty p shells aren't projected on, so their neighbours' counts and shares take in part of that weight.", "The empty d shell of Ba is projected on for the shares, and not for the counts.", "The d shell of Ba is wide enough to take in part of the neighbours' states, so its weight at the Fermi level can be too high.", "These states are calculated without spin–orbit coupling, which would split Au 5d and Ba 5p."], "structure": {"cell": {"a": 4.552, "c": 10.335}, "sites": [["Ba", "2g", 0, 0.5, 0.2549], ["Pd", "1a", 0, 0, 0], ["Pd", "1b", 0.5, 0.5, 0], ["Pd", "2g", 0, 0.5, 0.6431], ["Au", "1c", 0.5, 0.5, 0.5], ["Ge", "1d", 0, 0, 0.5], ["Ge", "2g", 0, 0.5, 0.8887]], "relaxed_in": "r²SCAN", "starting_structure": "a calculated one from the Alexandria database"}, "values": {"filled_shells": {"Ba 5p": {"electrons_per_atom": 6.0, "centre_eV": -13.29, "lower_mark_eV": -13.5, "upper_mark_eV": -12.0}, "Pd 4d": {"electrons_per_atom": 9.4, "centre_eV": -3.14, "lower_mark_eV": -4.6, "upper_mark_eV": -1.7}, "Au 5d": {"electrons_per_atom": 9.8, "centre_eV": -4.3, "lower_mark_eV": -5.0, "upper_mark_eV": -2.1}, "Ge 4s": {"electrons_per_atom": 1.6, "centre_eV": -8.54, "lower_mark_eV": -9.6, "upper_mark_eV": -2.8}, "Ge 4p": {"electrons_per_atom": 3.0, "centre_eV": -2.85, "lower_mark_eV": -5.2, "upper_mark_eV": -0.4}}, "states_at_the_fermi_level_per_eV_per_atom": 0.49, "mean_states_per_eV_per_atom_in_ranges_from_the_fermi_level": {"−1.5 to 0 eV": 0.53, "−0.3 to 0 eV": 0.49, "0 to 0.3 eV": 0.52, "0 to 1.5 eV": 0.42}, "shares_at_the_fermi_level_percent": {"Ge 4p": 44, "Pd 4d": 22, "Ba 5d": 19, "Ge 4s": 3, "Au 5d": 2, "the rest": 11}, "states_at_the_fermi_level_per_eV_per_atom_of_its_element": {"Ba 5d": 0.47, "Pd 4d": 0.27, "Au 5d": 0.1, "Ge 4s": 0.041, "Ge 4p": 0.72}}, "ground_state": {"method": "r²SCAN", "program": "our DFT code", "energy_above_hull_meV_per_atom": 86, "magnetic_order": "none"}, "notes_on_the_results": {"notes": ["Within 1.5 eV of the Fermi level the density of states, per eV and atom and averaged over about 0.1 eV, is highest (0.69) at −1.35 eV. Within 1.5 eV of the Fermi level it is lowest (0.28) at +1.35 eV."]}, "run_times": {"this_property": ["Our DFT code, r²SCAN single point with density of states, 2 runs (10 atoms, 256 k-points, 1,575-point k-mesh for the density of states): 29 to 43 s each on 16 vCPUs (AMD EPYC).", "Of these, the runs added for the analysis of the shells (methods run: r²SCAN) used 7.7 vCPU-minutes.", "Of these, the runs added for the analysis of the Fermi level (methods run: r²SCAN) used 11 vCPU-minutes.", "A calculation may also rest on runs that weren't added for it."]}}